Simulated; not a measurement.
{"formula": "C15H17N3O4S", "space_group": "P2_1", "property": "spin–orbit splittings at the band edges", "method": {"name": "r²SCAN with spin–orbit coupling", "program": "dft", "known_error": "In our tests on 11 semiconductors with no atom heavier than tellurium, r²SCAN's split-off energies were typically 5% under the measured ones (in Carrier and Wei, arXiv:cond-mat/0403409), while its gaps are usually too narrow, and its spin splittings have had only one test against measurement (Sakano et al., arXiv:1205.3005)."}, "notes": ["The bands, and so the gap, were made self-consistent with spin–orbit coupling, with no atom moved.", "Coordinates of k are in the reciprocal axes of the conventional cell.", "The remaining notes are on the crystal's structure and ground state.", "In a crystal of molecules, the gap in r²SCAN+rVV10 was typically 35 to 45% narrower than by G₀W₀ in our tests."], "structure": {"cell": {"a": 8.487, "b": 7.266, "c": 12.714, "beta": 109.67}, "sites": [["C", "2a", 0.0263, 0, 0.037], ["C", "2a", 0.0706, 0.1634, 0.2421], ["C", "2a", 0.0828, 0.5807, 0.8161], ["C", "2a", 0.0858, 0.6682, 0.2536], ["C", "2a", 0.0971, 0.7448, 0.3556], ["C", "2a", 0.1039, 0.4999, 0.9193], ["C", "2a", 0.1775, 0.0837, 0.095], ["C", "2a", 0.1992, 0.1656, 0.1979], ["C", "2a", 0.2191, 0.5749, 0.7626], ["C", "2a", 0.2352, 0.6474, 0.2322], ["C", "2a", 0.2661, 0.7711, 0.7353], ["C", "2a", 0.3773, 0.4752, 0.833], ["C", "2a", 0.3811, 0.7692, 0.4152], ["C", "2a", 0.3835, 0.6979, 0.3134], ["C", "2a", 0.4589, 0.3144, 0.4938], ["H", "2a", 0.0101, 0.9315, 0.9583], ["H", "2a", 0.0334, 0.1277, 0.8062], ["H", "2a", 0.091, 0.2258, 0.3232], ["H", "2a", 0.0801, 0.5875, 0.5891], ["H", "2a", 0.1557, 0.8517, 0.6917], ["H", "2a", 0.2209, 0.4338, 0.9663], ["H", "2a", 0.2354, 0.5915, 0.1533], ["H", "2a", 0.2777, 0.0844, 0.0604], ["H", "2a", 0.3167, 0.2322, 0.2432], ["H", "2a", 0.3483, 0.7632, 0.6859], ["H", "2a", 0.3525, 0.3333, 0.8498], ["H", "2a", 0.383, 0.4105, 0.5228], ["H", "2a", 0.3829, 0.1903, 0.4669], ["H", "2a", 0.4323, 0.5446, 0.9132], ["H", "2a", 0.4683, 0.4749, 0.7895], ["H", "2a", 0.5023, 0.6804, 0.3002], ["H", "2a", 0.484, 0.3748, 0.4228], ["O", "2a", 0.0501, 0.2804, 0.4947], ["O", "2a", 0.2165, 0.1655, 0.6845], ["O", "2a", 0.2786, 0.9277, 0.8972], ["O", "2a", 0.5078, 0.9015, 0.8595], ["N", "2a", 0.1543, 0.4976, 0.6469], ["N", "2a", 0.2377, 0.7952, 0.4352], ["N", "2a", 0.3577, 0.8754, 0.8385], ["S", "2a", 0.0913, 0.2872, 0.6145]], "relaxed_in": "r²SCAN+rVV10", "starting_structure": "a measured one from the Crystallography Open Database"}, "values": {"r²SCAN_gap_without_the_coupling_eV": 2.94, "r²SCAN_gap_with_the_coupling_eV": 2.94, "valence_top_at": "zone-boundary point k = (0, 0, 0.5)", "conduction_bottom_at": "near k = (0, 0.25, 0)", "valence_spin_splitting_meV": 0, "valence_spin_splitting_coefficient_α_eV_Å": "under 0.05", "conduction_spin_splitting_meV": 0}, "ground_state": {"method": "r²SCAN+rVV10", "program": "dft", "energy_above_hull_meV_per_atom": 296, "magnetic_order": "none"}, "notes_on_the_results": {"notes": ["Without the coupling, neither edge is a threefold level that lies clear of the other bands, so no split-off energy is given.", "Spins at the valence edge: the band's two branches lie within 1 meV of each other. Near the zone-boundary point k = (0, 0, 0.5) they have no splitting that is linear in k, or one with a coefficient under 0.05 eV Å.", "Spins at the conduction edge: the band's two branches lie within 1 meV of each other. The edge is a valley away from the k-points at which time reversal makes them meet, so it has no linear coefficient.", "The remaining notes are on the crystal's structure and ground state.", "Its volume ends 5% smaller than in the measured structure from which it began. The calculation leaves out thermal and zero-point expansion."]}, "run_times": {"this_property": ["r²SCAN single point, 2 runs (80 atoms): 17 s (12 k-points) and 58 s (60 k-points) on 16 vCPUs (Intel Xeon).", "r²SCAN single point with band energies, 2 runs (80 atoms, 12 k-points): 53 s (bands at 31 k-points) and 1.8 min (bands at 60 k-points) on 16 vCPUs (Intel Xeon).", "r²SCAN+SOC single point with band energies (80 atoms, 12 k-points, with a search for the band edges over many further k-points): 9.1 min on 16 vCPUs (Intel Xeon).", "Together these used 3.5 vCPU-hours."]}}